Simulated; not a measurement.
{"formula": "UVC2", "space_group": "Pnma", "property": "electric field gradients and quadrupole couplings", "method": {"name": "r²SCAN", "program": "dft", "known_error": "In our tests on 74 crystals, 83 quadrupole couplings of various elements lay typically 10% from the measured ones, and within 25% four times in five, though small ones can be far off."}, "notes": ["The gradients are for atoms at rest. Vzz is the tensor's principal value of largest size. A coupling is the size of eQVzz/h, for the isotope's tabulated quadrupole moment Q (Stone, IAEA, INDC(NDS)-0833, 2021). A site's number counts its element's sites in the structure's order.", "Spin–orbit coupling is left out, which can move the gradients at and beside U. In our tests it moved some heavy elements' by next to nothing, and Bi's in Bi₂Se₃ by over half.", "The remaining notes are on the crystal's structure and ground state.", "In our tests against measurement, r²SCAN bound uranium's carbides too weakly, by 0.05 to 0.3 eV per atom, and most where they have least carbon.", "DFT can miss strong correlation in the 5f bands of uranium, so the real states at the Fermi level may be quite different."], "caution": "Some of these results are doubtful; see the notes after them.", "values": {"sites": {"U": {"Vzz_1e21_V_per_m2": null}, "V": {"Vzz_1e21_V_per_m2": 2.81, "asymmetry": 0.62, "Vzz_axis": "along b", "isotope": "51V", "quadrupole_coupling_size_MHz": 3.53, "highest_NQR_line_MHz": 0.726}, "C1": {"Vzz_1e21_V_per_m2": -0.5, "asymmetry": 0.49}, "C2": {"Vzz_1e21_V_per_m2": 0.35, "asymmetry": 0.05}}}, "structure": {"cell": {"a": 5.549, "b": 3.193, "c": 10.739}, "sites": [["U", "4c", 0.0788, 0.25, 0.1417], ["V", "4c", 0.4205, 0.25, 0.8999], ["C", "4c", 0.1665, 0.25, 0.7544], ["C", "4c", 0.2337, 0.25, 0.4906]], "relaxed_in": "r²SCAN", "starting_structure": "a calculated one from the Materials Project"}, "ground_state": {"method": "r²SCAN", "program": "dft", "energy_above_hull_meV_per_atom": 0, "magnetic_order": "none"}, "notes_on_the_results": {"notes": ["In 10²¹ V/m², Vzz comes out as +18.9 (asymmetry 0.81) at U. That isn't given as a value, since the f shell may be partly filled, and this calculation can't be relied on for which of its orbitals are filled.", "By Löwdin's projections, V's d orbitals hold 3.69 electrons, and dxy + dx²−y² − (dxz + dyz)/2 − dz² is −0.03, with z along the axis of Vzz. These counts move charge from anions to cations, so they compare only between sites with like neighbours, and to about 0.03 electron. A positive imbalance makes Vzz more positive, but uneven p orbitals, which aren't counted, often outweigh it.", "At C1 and C2, a coarser mesh of k-points may change the gradient by up to a quarter, or by 0.04 × 10²¹ V/m² where it is small.", "Where the asymmetry is near 1, Vzz's sign and axis say little."]}, "run_times": {"this_property": ["r²SCAN single point with electric field gradients, 2 runs (16 atoms): 35 s (504 k-points) and 44 s (1,000 k-points) on 16 vCPUs (AMD EPYC).", "r²SCAN single point (16 atoms, 504 k-points): 28 s on 16 vCPUs (AMD EPYC).", "Together these used 29 vCPU-minutes."]}}